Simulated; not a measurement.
{"formula": "GaTe", "space_group": "C2/m", "property": "point defect", "of": {"defect": "N on Te's site", "site": ["Te", "4i", 0.3395, 0, 0.3249]}, "method": {"name": "HSE06 supercell at one k-point, with the atoms held where r²SCAN+rVV10 left them after a search in PBEsol, and corrected for its size", "program": "VASP 6.6.1, with our DFT code for the band gap and the permittivities, and pydefect 0.10.1 for the correction", "known_error": "Only two deep acceptors' levels were checked, which were 0.06 and 0.13 eV deeper than measured."}, "notes": ["Only the nearest neighbours are listed, so longer bonds may be left out.", "The remaining notes are on the crystal's structure and ground state.", "The gap in r²SCAN+rVV10 is typically 20 to 30% too narrow, by our tests."], "caution": "Some of these results are doubtful; see the notes after them.", "values": {"host_band_gap_eV": 1.68, "stable_charges": [0, -1], "transition_levels": [{"charges": "0/-1", "above_valence_band_eV": null, "below_conduction_band_eV": null}]}, "structure": {"cell": {"a": 17.595, "b": 4.084, "c": 10.543, "beta": 105.3}, "sites": [["Ga", "4i", 0.0629, 0, 0.0824], ["Ga", "4i", 0.2604, 0, 0.6986], ["Ga", "4i", 0.3623, 0, 0.583], ["Te", "4i", 0.0409, 0, 0.3253], ["Te", "4i", 0.3395, 0, 0.3249], ["Te", "4i", 0.345, 0, 0.9482]], "relaxed_in": "r²SCAN+rVV10", "starting_structure": "a measured one from the Crystallography Open Database"}, "ground_state": {"method": "r²SCAN+rVV10", "program": "our DFT code", "energy_above_hull_meV_per_atom": 0, "magnetic_order": "none"}, "notes_on_the_results": {"notes": ["Charges from +1 to −1 were calculated, in a supercell of 48 atoms whose images lie 10.7 Å apart. There, at one mean-value k-point, away from Γ, VASP relaxed eight defect structures with PBEsol, and then, with r²SCAN+rVV10, the best at each charge that the defect held. A relaxation stops, often at its first step in the second functional, once it is predicted to gain under 4 meV more in the first or 8 meV in the second, and that gain is counted. One that runs out of steps may have up to 50 meV left. The size correction (after Kumagai and Oba) uses a static permittivity of 7.7 to 12.3 by axis. Of three sites it is on the one that is lowest at a charge of −1, by 0.09 and 0.18 eV in PBEsol. Its other charges were started only there, and on another site its levels may differ.", "VASP then ran HSE06 on three of the defect's structures and on the perfect cell, with the atoms held. Those are the states that were stable in r²SCAN or might become so, and the hybrid hasn't tested any other charge. The valence-band top is the perfect cell's highest level, moved by r²SCAN's step from its k-point to the true top, and the gap of 1.7 eV is HSE06's by our DFT code. These values leave out spin–orbit coupling, which narrows the ground state's gap by 0.05 eV.", "A carrier is widely spread in the hybrid. In so small a cell its exchange with itself and the size correction then make its level too deep, so that isn't settled. In our tests such acceptors came out 0.15 to 0.35 eV deeper than measured.", "As the Fermi level rises through the gap, the defect's charge goes from 0 to −1. (0/−1) isn't settled, and came out 0.25 eV above the valence-band top and 1.43 eV below the conduction-band bottom. No positive state was found to be stable in the gap (though the crossing (+1/0) lies only 0.18 eV inside the valence band).", "Counting from the valence-band top, the study from r²SCAN+rVV10's energies, in the same gap, has (0/−1) at 0.12 eV.", "At a charge of −1, it has 3 Ga at 1.93 Å, where Te had 3 Ga at 2.66 Å, and lies 0.8 Å off the site. At a charge of 0, with one unpaired electron and 40% of the atoms' spin on one N, it has 3 Ga at 1.93 Å, where Te had 3 Ga at 2.66 Å, and lies 1.0 Å off the site.", "At a charge of 0 a carrier has a wide orbital, which in so small a cell gains up to 0.09 eV too much by exchange with itself, so it may be bound that much less."]}, "run_times": {"this_property": ["Our DFT code, r²SCAN single point, 2 runs (12 atoms): 7 s (36 k-points) and 12 s (120 k-points) on 4 vCPUs (AMD EPYC).", "Our DFT code, r²SCAN single point with band energies (12 atoms, 36 k-points, bands at 63 k-points): 13 s on 16 vCPUs (AMD EPYC).", "Our DFT code, r²SCAN single point with band energies, 4 runs (12 atoms): from 7 s (36 k-points, bands at 11 k-points) to 15 s (60 k-points, bands at 4 k-points) on 4 vCPUs (AMD EPYC), summing to 44 s.", "Our DFT code, HSE06 single point with band energies (12 atoms, 60 k-points, bands at 5 k-points): 2.7 min on 32 vCPUs (AMD EPYC).", "Our DFT code, r²SCAN DFPT Γ-point phonons, permittivity and Born charges with their ground state (12 atoms, 60 k-points, further k-points of its own for the field's response): 3.0 min on 16 vCPUs (AMD EPYC).", "pydefect, finite-size charge corrections, 10 runs: 2 to 4 s each on 4 vCPUs (AMD EPYC), summing to 31 s.", "Its runs, timed or not, include those on the perfect crystal, and the semilocal search for the defect's structures."]}}